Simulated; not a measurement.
{"formula": "SrCu2Sn2", "space_group": "C2/m", "property": "orbital make-up of the electronic states", "method": {"name": "r²SCAN, with Löwdin's projections of the states", "program": "our DFT code", "known_error": "In our tests on 61 crystals, our DFT code and VASP agreed within 0.05 eV on a centre and 1 point on a share nine times in ten, but another choice of orbitals often changes a share by 10 to 60% of itself, and typically moves a centre by 0.1 eV, or by 0.3 for an early metal's d and 0.7 for a metal's p."}, "notes": ["Our DFT code projects the states on free atoms' orbitals, made orthogonal by Löwdin's method, and our own script averages over energy, so counts and shares are approximate.", "A shell's centre is the mean energy of the middle 80% of its filled states, over all its element's atoms, and its marks are the means around their 10% and 90% points. Its count includes its share of the bonds, so a formally empty shell has one too.", "Energies are from the Fermi level, and states are counted down to −12 eV, or −17 for Sn 5s and Sn 5p. A shell may have gaps between its marks, so its centre is a mean and needn't be a level. Weight in a distant band can pull a mark far out, and the centre too.", "Densities of states are of both spins, and are converged to about 5%, except beside narrow peaks and in dips. Those at the Fermi level are averaged over about 0.1 eV, so beside a steep edge they take in its tail.", "The rest of the states lies in shells that aren't named, such as most elements' outer s, or in no orbital, as between the atoms. Most metals' empty p shells aren't projected on, so their neighbours' counts and shares take in part of that weight.", "The empty d shell of Sr is projected on for the shares, and not for the counts.", "The d shell of Sr is wide enough to take in part of the neighbours' states, so its weight at the Fermi level can be too high.", "These states are calculated without spin–orbit coupling, which would split Sn 5p."], "caution": "The crystal's structure or ground state is in some doubt; see the notes after the results.", "structure": {"cell": {"a": 11.279, "b": 4.296, "c": 4.848, "beta": 108.04}, "sites": [["Sr", "2a", 0, 0, 0], ["Cu", "4i", 0.2595, 0, 0.862], ["Sn", "4i", 0.3539, 0, 0.4267]], "relaxed_in": "r²SCAN", "starting_structure": "a calculated one from the Materials Project"}, "values": {"filled_shells": {"Cu 3d": {"electrons_per_atom": 9.8, "centre_eV": -3.16, "lower_mark_eV": -3.9, "upper_mark_eV": -2.3}, "Sn 5s": {"electrons_per_atom": 1.6, "centre_eV": -7.27, "lower_mark_eV": -9.3, "upper_mark_eV": -2.3}, "Sn 5p": {"electrons_per_atom": 3.3, "centre_eV": -2.57, "lower_mark_eV": -5.7, "upper_mark_eV": -0.4}}, "states_at_the_fermi_level_per_eV_per_atom": 0.37, "mean_states_per_eV_per_atom_in_ranges_from_the_fermi_level": {"−1.5 to 0 eV": 0.49, "−0.3 to 0 eV": 0.42, "0 to 0.3 eV": 0.33, "0 to 1.5 eV": 0.23}, "shares_at_the_fermi_level_percent": {"Sn 5p": 53, "Sr 4d": 21, "Cu 3d": 11, "Sn 5s": 5, "the rest": 11}, "states_at_the_fermi_level_per_eV_per_atom_of_its_element": {"Sr 4d": 0.38, "Cu 3d": 0.11, "Sn 5s": 0.043, "Sn 5p": 0.49}}, "ground_state": {"method": "r²SCAN", "program": "our DFT code", "energy_above_hull_meV_per_atom": 0, "magnetic_order": "none"}, "notes_on_the_results": {"notes": ["Within 1.5 eV of the Fermi level the density of states, per eV and atom and averaged over about 0.1 eV, is highest (0.55) at −0.55 eV. Within 1.5 eV of the Fermi level it is lowest (0.18) at +1.45 eV.", "The remaining notes are on the crystal's structure and ground state.", "Learned potentials relaxed some other structures of this formula and put them higher, and DFT didn't calculate them, so one may still be lower."]}, "run_times": {"this_property": ["Our DFT code, r²SCAN single point with density of states, 2 runs (5 atoms, 648 k-points, 4,046-point k-mesh for the density of states): 14 to 19 s each on 16 vCPUs (AMD EPYC).", "Of these, the runs added for the analysis of the shells used 5.1 vCPU-minutes.", "Of these, the runs added for the analysis of the Fermi level used 3.7 vCPU-minutes."]}}